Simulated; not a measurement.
{"material": "I-42m V₃S(101) on P6₃/mmc Mg(10-10)", "family": "joints between two conductors", "design": {"substrate": "Mg", "film": "V3S", "fit": 1}, "method": "One abrupt interface between two stoichiometric slabs in vacuum, at 0 K, with the film strained to the substrate. Indices are on the axes of each space group's standard setting. Each crystal was relaxed beforehand in r²SCAN+rVV10 in VASP. The learned potential PET-MAD ranked its faces and endings, and with D3 chose the arrangement, and but for magnetic metals and some other magnets set the film's thinning and inner displacements and each slab's far face, which DFT holds as they are. r²SCAN+rVV10 in our DFT code (PAW, 480 eV, dipole correction) relaxed up to 6 Å on each side of the interface, and the same atoms of each slab alone, for up to three pairs of endings. The values are those of the pair with the highest work of separation less the cost of its two cuts, which is the potential's less what the bare slabs gain in DFT.", "check_against_measurements": {"summary": "The works were compared with published values for 30 pairs. The 6 pairs of solid elements, whose values rest on estimated surface energies, were 0.27 J/m² off (root mean square), but the 24 of a metal on a carbide, nitride or boride, mostly measured as liquid drops and then raised by 28% (the median by which the solid metals' calculated surface energies exceed their liquids' measured surface tensions), were 1.3 J/m² too high on average, and their differences hardly beat predicting none (1.15 against 1.26 J/m²). The work functions of 41 faces, nearly all of elements, were 0.31 eV off, and 0.11 eV too low on average. Works between other compounds, and the distance, are unchecked. About a fifth of the library was added after this comparison: most of its magnets, ordered alloys and semimetals, every crystal of over 24 atoms, and those with Pr, Nd or a noble gas.", "properties": {"work of separation": {"bar": "missed, with an error in a change of 1.18 J/m², against a bar of 0.45 and 1.44 for predicting no change", "least_change_taken_as_resolved": "1.45 J/m²"}, "contact potential": {"bar": "missed, with an error in a change of 0.41 eV, against a bar of 0.30 and 0.82 for predicting no change", "least_change_taken_as_resolved": "0.45 eV"}}}, "warnings": ["Nothing tests how far the two crystals would react in time, or whether this interface could be grown. Other faces, endings or oxygen contents can give very different values."], "substrate": {"formula": "Mg", "space_group": "P6_3/mmc", "lattice_lengths_A": [3.142, 3.142, 5.236], "face": "(10-10)", "cells_in_the_ending": 1, "outer_planes_before_relaxing": "Mg, Mg at 0.9 Å, Mg at 2.7 Å", "bare_work_function_eV": 3.64}, "film": {"formula": "V3S", "space_group": "I-42m", "lattice_lengths_A": [9.382, 9.382, 4.521], "face": "(101)", "cells_in_the_ending": 1, "outer_planes_before_relaxing": "V₂, VS₂ at 0.6 Å, V at 0.9 Å, V₂ at 1.3 Å", "on_the_relaxed_bare_face": "each element's outermost atom lies at a depth of 0.0 Å for V and 0.1 Å for S", "note": "The lattice lengths are the unstrained crystal's, and the bare levels the strained film's.", "bare_work_function_eV": 3.96}, "fit": "2 cells of V₃S(101) on 6 of Mg(10-10), with [010] along [1-210], in 98.7 Å² and 156 atoms; the film is strained by +0.6% and +0.5% in the plane and −0.2% along its normal", "values": {"work_of_separation_J_per_m2": 2.0, "shortest_distance_across_A": 2.43, "contact_potential_eV": 0.31}, "standard_errors": {"work_of_separation_J_per_m2": 0.05, "contact_potential_eV": 0.06}, "definitions": {"work_of_separation_J_per_m2": "The energy to part the interface into two relaxed slabs, with the film still strained.", "shortest_distance_across_A": "The shortest distance between an atom of the substrate and one of the film.", "contact_potential_eV": "The film's work function less the substrate's, on the bare faces that join.", "standard_errors": "Rough allowances for tied endings, a field in a slab, charge in r²SCAN's bands or a semimetal's gap on the k-mesh. They aren't statistical, and leave out the method's own error."}, "search": ["the learned potential PET-MAD, with D3's dispersion, relaxed 32 placings of 2 pairs of endings, and has a work of separation of 2.33 J/m² for this one", "Mg ends, before relaxing and in one cell of its face, in Mg, Mg at 0.9 Å, Mg at 2.7 Å", "V₃S ends, before relaxing and in one cell of its face, in V₂, VS₂ at 0.6 Å, V at 0.9 Å, V₂ at 1.3 Å"], "other_endings": ["in the same DFT with V₃S ending in VS, V₃ at 0.8 Å, V at 1.1 Å, VS at 1.6 Å, which ranks 0.04 J/m² behind: contact potential +0.43 eV and work of separation 1.89 J/m², with a bare work function of 4.08 eV for V₃S and S–Mg nearest across (its joined cell's furthest atom, of Mg, moved 1.40 Å; less sure, for a rearranged joined cell and a rearranged bare slab)", "another pair of endings ties with the first, in this ranking or in the potential's alone, so its values could have come first"], "bonding": "shortest distance across 2.43 Å (S–Mg, the film's atom first); contacts within 1.17 times their covalent radii and 0.7 Å of both atoms' shortest: S–Mg 5.1 per nm² at 2.43–2.79 Å, V–Mg 31.4 per nm² at 2.73–3.28 Å", "structure": {"cell_A": [[9.425, 0.0, 0.0], [0.0, 10.473, 0.0], [0.0, 0.0, 38.4]], "symbols": "Mg Mg Mg Mg Mg Mg Mg Mg Mg Mg Mg Mg Mg Mg Mg Mg Mg Mg Mg Mg Mg Mg Mg Mg Mg Mg Mg Mg Mg Mg Mg Mg Mg Mg Mg Mg Mg Mg Mg Mg Mg Mg Mg Mg Mg Mg Mg Mg Mg Mg Mg Mg Mg Mg Mg Mg Mg Mg Mg Mg S V V V V V V S V V V S S V V V S V V V V V V S V V V S S V V V S V V V V V V S V V V S S V V V S V V V V V V S V V V S S V V V S V V V V V V S V V V S S V V V S V V V V V V S V V V S S V V V", "substrate_atoms": 60, "positions_from_the_learned_potential_A": [[3.14, 3.92, 6.85], [1.57, 1.31, 7.61], [1.57, 3.93, 9.54], [9.42, 1.31, 10.39], [3.14, 3.93, 12.24], [1.57, 1.31, 13.15], [1.59, 3.93, 15.11], [0.13, 1.25, 15.77], [3.02, 3.92, 18.45], [1.82, 1.23, 18.79], [3.14, 9.16, 6.85], [1.57, 6.54, 7.61], [1.57, 9.16, 9.54], [9.42, 6.55, 10.39], [3.14, 9.16, 12.24], [1.57, 6.55, 13.15], [1.58, 9.14, 14.9], [9.27, 6.47, 15.84], [3.06, 9.14, 17.72], [1.39, 6.28, 18.27], [6.28, 3.92, 6.85], [4.71, 1.31, 7.61], [4.71, 3.93, 9.54], [3.14, 1.31, 10.39], [6.28, 3.93, 12.24], [4.71, 1.31, 13.15], [4.71, 3.92, 15.23], [3.17, 1.29, 15.9], [6.56, 4.29, 17.84], [5.01, 1.82, 18.21], [6.28, 9.16, 6.85], [4.71, 6.54, 7.61], [4.71, 9.16, 9.54], [3.14, 6.55, 10.39], [6.28, 9.16, 12.24], [4.71, 6.55, 13.15], [4.69, 9.18, 14.98], [3.06, 6.56, 15.77], [5.98, 9.43, 17.91], [4.56, 6.56, 18.32], [9.42, 3.92, 6.85], [7.85, 1.31, 7.61], [7.85, 3.93, 9.54], [6.28, 1.31, 10.39], [9.43, 3.93, 12.24], [7.85, 1.31, 13.15], [7.86, 3.91, 14.97], [6.39, 1.32, 15.74], [9.4, 3.62, 17.79], [8.14, 0.87, 18.28], [9.42, 9.16, 6.85], [7.85, 6.54, 7.61], [7.85, 9.16, 9.54], [6.28, 6.55, 10.39], [9.43, 9.16, 12.24], [7.85, 6.55, 13.15], [7.83, 9.17, 15.08], [6.23, 6.64, 15.83], [0.17, 9.02, 17.57], [7.51, 7.12, 18.66], [7.06, 4.93, 31.55], [6.22, 2.6, 31.0], [9.2, 3.94, 30.64], [3.88, 1.47, 30.61], [1.05, 1.4, 30.44], [9.16, 9.67, 30.47], [6.41, 0.27, 30.04], [7.09, 8.51, 30.23], [8.15, 1.69, 29.34], [7.24, 4.37, 29.24], [5.36, 2.53, 28.8], [4.5, 0.36, 28.66], [0.5, 0.28, 28.58], [5.43, 8.71, 28.45], [7.24, 6.88, 28.16], [8.05, 9.49, 28.06], [7.22, 2.81, 27.46], [6.38, 0.6, 27.24], [9.1, 1.57, 26.84], [3.88, 9.83, 26.63], [1.17, 9.82, 26.61], [4.4, 2.37, 26.45], [6.37, 8.55, 26.05], [7.24, 6.36, 25.79], [8.09, 10.11, 25.3], [7.22, 2.32, 25.17], [5.32, 0.48, 24.83], [9.22, 3.52, 24.62], [5.22, 3.62, 24.61], [0.66, 1.34, 24.44], [7.26, 4.77, 24.05], [8.12, 7.5, 23.95], [7.1, 0.71, 23.38], [6.39, 8.94, 23.19], [9.04, 10.04, 22.79], [8.62, 2.45, 22.61], [5.88, 2.56, 22.68], [4.62, 0.21, 22.41], [1.75, 1.22, 21.97], [7.26, 4.31, 21.8], [8.1, 8.01, 21.33], [7.02, 0.09, 20.97], [5.54, 8.52, 20.59], [9.18, 1.19, 20.71], [5.38, 1.72, 20.6], [0.63, 9.49, 20.42], [7.5, 2.76, 20.14], [3.95, 10.33, 20.14], [2.34, 10.17, 31.55], [1.51, 7.84, 31.0], [4.49, 9.18, 30.64], [8.6, 6.7, 30.61], [5.76, 6.64, 30.44], [4.45, 4.43, 30.47], [1.69, 5.5, 30.04], [2.38, 3.28, 30.23], [3.44, 6.93, 29.34], [2.53, 9.61, 29.24], [0.65, 7.77, 28.8], [9.21, 5.59, 28.66], [5.22, 5.52, 28.58], [0.71, 3.47, 28.45], [2.52, 1.64, 28.16], [3.34, 4.26, 28.06], [2.51, 8.05, 27.46], [1.67, 5.84, 27.24], [4.39, 6.81, 26.84], [8.59, 4.6, 26.63], [5.88, 4.59, 26.61], [9.11, 7.6, 26.45], [1.66, 3.32, 26.05], [2.53, 1.12, 25.79], [3.38, 4.87, 25.3], [2.51, 7.55, 25.17], [0.6, 5.7, 24.83], [4.51, 8.77, 24.63], [0.52, 8.86, 24.61], [5.37, 6.59, 24.46], [2.55, 10.0, 24.05], [3.4, 2.26, 23.92], [2.38, 5.93, 23.4], [1.68, 3.69, 23.16], [4.32, 4.78, 22.78], [3.91, 7.68, 22.65], [1.17, 7.78, 22.67], [9.33, 5.47, 22.4], [6.49, 6.46, 22.02], [2.54, 9.55, 21.81], [3.37, 2.72, 21.17], [2.31, 5.41, 21.03], [0.84, 3.38, 20.56], [4.49, 6.36, 20.81], [0.6, 7.04, 20.52], [5.33, 4.23, 20.43], [2.8, 7.9, 20.22], [8.65, 5.12, 20.12]], "relaxed_positions_A": [[3.14, 3.92, 6.85], [1.57, 1.31, 7.61], [1.57, 3.93, 9.54], [9.42, 1.31, 10.39], [3.14, 3.93, 12.24], [1.57, 1.31, 13.15], [1.6, 3.93, 15.14], [0.12, 1.25, 15.81], [3.03, 3.94, 18.51], [1.79, 1.21, 18.84], [3.14, 9.16, 6.85], [1.57, 6.54, 7.61], [1.57, 9.16, 9.54], [9.42, 6.55, 10.39], [3.14, 9.16, 12.24], [1.57, 6.55, 13.15], [1.58, 9.14, 14.92], [9.28, 6.49, 15.88], [3.09, 9.16, 17.71], [1.38, 6.3, 18.32], [6.28, 3.92, 6.85], [4.71, 1.31, 7.61], [4.71, 3.93, 9.54], [3.14, 1.31, 10.39], [6.28, 3.93, 12.24], [4.71, 1.31, 13.15], [4.72, 3.91, 15.24], [3.17, 1.27, 15.91], [6.54, 4.26, 17.88], [4.98, 1.79, 18.22], [6.28, 9.16, 6.85], [4.71, 6.54, 7.61], [4.71, 9.16, 9.54], [3.14, 6.55, 10.39], [6.28, 9.16, 12.24], [4.71, 6.55, 13.15], [4.7, 9.18, 14.99], [3.07, 6.57, 15.8], [5.99, 9.41, 17.92], [4.6, 6.57, 18.35], [9.42, 3.92, 6.85], [7.85, 1.31, 7.61], [7.85, 3.93, 9.54], [6.28, 1.31, 10.39], [9.43, 3.93, 12.24], [7.85, 1.31, 13.15], [7.86, 3.91, 15.0], [6.39, 1.32, 15.76], [9.41, 3.63, 17.82], [8.1, 0.89, 18.32], [9.42, 9.16, 6.85], [7.85, 6.54, 7.61], [7.85, 9.16, 9.54], [6.28, 6.55, 10.39], [9.43, 9.16, 12.24], [7.85, 6.55, 13.15], [7.84, 9.18, 15.09], [6.23, 6.63, 15.85], [0.19, 9.08, 17.62], [7.57, 7.13, 18.67], [7.06, 4.89, 31.62], [6.22, 2.56, 31.07], [9.2, 3.9, 30.71], [3.88, 1.42, 30.68], [1.05, 1.36, 30.51], [9.16, 9.62, 30.55], [6.41, 0.22, 30.11], [7.09, 8.47, 30.3], [8.15, 1.65, 29.41], [7.24, 4.33, 29.31], [5.36, 2.49, 28.87], [4.5, 0.32, 28.74], [0.5, 0.24, 28.65], [5.43, 8.67, 28.52], [7.24, 6.84, 28.23], [8.05, 9.45, 28.14], [7.22, 2.77, 27.54], [6.38, 0.56, 27.31], [9.1, 1.53, 26.92], [3.88, 9.79, 26.71], [1.17, 9.78, 26.68], [4.4, 2.32, 26.52], [6.37, 8.51, 26.13], [7.24, 6.32, 25.87], [8.09, 10.06, 25.38], [7.25, 2.32, 25.24], [5.33, 0.46, 24.88], [9.24, 3.51, 24.68], [5.21, 3.54, 24.68], [0.65, 1.35, 24.51], [7.25, 4.73, 24.11], [8.1, 7.47, 24.01], [7.15, 0.71, 23.48], [6.39, 8.95, 23.23], [9.07, 10.03, 22.88], [8.59, 2.48, 22.65], [5.89, 2.54, 22.71], [4.58, 0.2, 22.43], [1.71, 1.25, 22.05], [7.24, 4.36, 21.85], [8.07, 8.05, 21.38], [7.01, 0.14, 21.06], [5.53, 8.5, 20.64], [9.18, 1.21, 20.74], [5.34, 1.73, 20.63], [0.55, 9.51, 20.53], [7.49, 2.76, 20.22], [3.94, 10.31, 20.18], [2.34, 10.12, 31.62], [1.51, 7.8, 31.07], [4.49, 9.14, 30.71], [8.6, 6.66, 30.68], [5.76, 6.6, 30.51], [4.45, 4.39, 30.55], [1.69, 5.46, 30.11], [2.38, 3.24, 30.3], [3.44, 6.89, 29.41], [2.53, 9.57, 29.31], [0.65, 7.72, 28.87], [9.21, 5.55, 28.74], [5.22, 5.48, 28.65], [0.71, 3.43, 28.52], [2.52, 1.6, 28.23], [3.34, 4.21, 28.14], [2.51, 8.01, 27.54], [1.67, 5.8, 27.31], [4.39, 6.76, 26.92], [8.59, 4.55, 26.71], [5.88, 4.55, 26.68], [9.11, 7.56, 26.52], [1.66, 3.28, 26.13], [2.53, 1.08, 25.87], [3.38, 4.83, 25.38], [2.54, 7.56, 25.24], [0.61, 5.69, 24.88], [4.52, 8.76, 24.68], [0.5, 8.79, 24.68], [5.36, 6.59, 24.53], [2.54, 9.97, 24.11], [3.38, 2.23, 23.98], [2.43, 5.94, 23.5], [1.67, 3.71, 23.21], [4.34, 4.77, 22.87], [3.87, 7.72, 22.65], [1.17, 7.77, 22.71], [9.3, 5.48, 22.41], [6.44, 6.48, 22.1], [2.49, 9.59, 21.84], [3.35, 2.76, 21.28], [2.28, 5.47, 21.13], [0.84, 3.38, 20.61], [4.49, 6.35, 20.82], [0.58, 7.06, 20.56], [5.3, 4.21, 20.52], [2.8, 7.9, 20.28], [8.65, 5.12, 20.17]], "largest_force_eV_per_A": 0.064}, "run_times": ["structure search with the learned potential PET-MAD and D3 (156 atoms): 447 s on 16 vCPUs (AMD EPYC).", "r²SCAN+rVV10 relaxation of a slab in our DFT code, 5 runs (60 to 156 atoms): 16 to 537 s each on 16 vCPUs (AMD EPYC, Intel Xeon).", "r²SCAN+rVV10 single point of a slab in our DFT code, 5 runs (60 to 156 atoms): 25 to 537 s each on 16 vCPUs (AMD EPYC, Intel Xeon)."]}